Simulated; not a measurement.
{"formula": "Pd2B", "space_group": "Pnnm", "property": "phonon-limited electrical resistivity", "method": {"name": "Harmonic phonons and their coupling to the electrons by linear response in r²SCAN, without spin–orbit coupling, and then the Boltzmann equation, whose result our own script scales to the converged plasma energy", "program": "dft", "known_error": "In our tests it gave 0.35 to 1.6 times the measured resistivities of 37 compounds, and typically 0.85 times."}, "notes": ["The mesh of phonons stands for a supercell 11 Å wide. The electrons' smearing of 0.4 eV, with which the phonons were calculated, can hide a weak charge-density wave. For the sums over the Fermi surface, the phonons and their coupling were interpolated onto a much denser mesh.", "The resistivity that is given without an axis is the inverse of the conductivity's mean over directions, the mean free path is a mean too, and the plasma energy a root mean square.", "In our tests on 20 superconductors, λ in r²SCAN was typically 1.5 times the value inferred from experiment."], "caution": "Some of these results are doubtful; see the notes after them.", "structure": {"cell": {"a": 4.701, "b": 5.147, "c": 3.145}, "sites": [["Pd", "4g", 0.2547, 0.3437, 0], ["B", "2a", 0, 0, 0]], "relaxed_in": "r²SCAN", "starting_structure": "a measured one from the Crystallography Open Database"}, "values": {"resistivity_300K_microohm_cm": 11, "resistivity_by_axis_300K_microohm_cm": {"a": 10, "b": 7.8, "c": 23}, "resistivity_rise_300K_percent_per_K": 0.37, "resistivity_77K_microohm_cm": 2.1, "resistivity_of_8nm_wire_along_best_of_three_axes_300K_microohm_cm": 18, "current_weighted_mean_free_path_300K_nm": 12, "drude_lifetime_300K_fs": 13, "electronic_thermal_conductivity_by_wiedemann_franz_300K_W_per_m_K": 65, "plasma_energy_eV": 5.8, "plasma_energy_by_axis_eV": {"a": 6.0, "b": 7.0, "c": 4.1}, "root_mean_square_fermi_speed_1e6_m_per_s": 0.79, "states_of_both_spins_at_fermi_level_per_eV_per_atom": 0.27, "electron_phonon_coupling_lambda": 0.33, "transport_electron_phonon_coupling": 0.35, "phonon_energy_below_which_half_of_the_transport_coupling_lies_meV": 11, "phonon_energy_below_which_half_of_the_resistivity_at_77K_lies_meV": 9.7}, "ground_state": {"method": "r²SCAN", "program": "dft", "energy_above_hull_meV_per_atom": 0, "magnetic_order": "none"}, "notes_on_the_results": {"notes": ["In μΩ cm, the resistivity is 1207 times the transport coupling, λ_tr, over the square of the plasma energy in eV, times 0.94 for how fully 300 K excites the phonons, and times 0.96 for the rest: the current favours the states that scatter least, and the bands change within kT of the Fermi level. The rise with temperature and the value at 77 K are by Ziman's formula, which at 77 K lay 10 to 80% above the full Boltzmann equation in our tests.", "The wire is a square one along b, the best of three directions at right angles, whose walls scatter every electron diffusely. Wires in other directions may differ: in our two tests on cubic metals, they gave up to 7% more in NiAl, and about twice as much in ReO₃.", "The mean free path isn't scaled to the converged plasma energy, and its convergence with the mesh for the Fermi surface wasn't checked. With an eighth of the points on the mesh for the Fermi surface, the resistivity comes out 1% higher, and the wire's differs by 1%. The full mesh's density of states is within 3% of the converged one. The phonons' own mesh wasn't refined."]}, "run_times": {"this_property": ["r²SCAN single point, 2 runs (6 atoms): 5 s (120 k-points) and 11 s (1,152 k-points) on 4 vCPUs (AMD EPYC).", "r²SCAN relaxation (6 atoms, 504 k-points, 5 steps): 14 s on 4 vCPUs (AMD EPYC).", "r²SCAN DFPT electron–phonon coupling with its ground state, Boltzmann resistivity and Eliashberg equations (6 atoms, 432 k-points, 16-point q-mesh, 8,192-point fine k- and q-mesh): 28 min on 60 vCPUs (Intel Xeon).", "Together these used 28 vCPU-hours."]}}